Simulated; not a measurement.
{"formula": "V4Cr3Rh", "space_group": "P4/mmm", "property": "magnetocrystalline anisotropy and orbital moments", "method": {"name": "r²SCAN with spin–orbit coupling, in the projected form, by second variation, summed by tetrahedra, without the spins' canting", "program": "dft", "known_error": "On 20 ferromagnetic metals in our tests, given their measured structures and orders, it had the measured easy direction for 16 and the anisotropy constant within a factor of two for 10, but another order can reverse its sign. r²SCAN has no unique form for spins that can tilt. On 60 random magnets with small cells, in the DFT code but with smearing, older PAW data and coarser k-meshes, the spin–orbit part in its multicollinear form, which we trust less, differed from the projected form's by a median of 21%, and had the other sign for 6."}, "notes": ["The anisotropy is for 0 K, and includes the dipolar energy. We haven't tested the orbital moments against measurements.", "The remaining notes are on the crystal's structure and ground state.", "r²SCAN puts the magnetic metals Cr, Fe and Co too low in energy beside many of their compounds, so one that has been made can seem unstable, most of all where that element is among its competing phases.", "r²SCAN can give a metal moments that are too large, or that the real one lacks, and can choose the wrong order."], "values": {"anisotropy_constant_MJ_per_m3": -0.12, "anisotropy_energy_meV_per_magnetic_atom": -0.011, "easy_plane_at_right_angles_to": "c", "direction_is_clear_of_the_k_point_error": true, "spin_magnetisation_T": 0.07, "orbital_moments_μB": {"spins along c": {"V": -0.017, "Cr1": -0.006, "Cr2": 0.001, "Cr3": -0.003, "Rh": 0.019}, "spins along a": {"V": -0.019, "Cr1": -0.005, "Cr2": -0.004, "Cr3": -0.001, "Rh": 0.02}}}, "structure": {"cell": {"a": 4.177, "c": 5.923}, "sites": [["V", "4i", 0, 0.5, 0.2433], ["Cr", "1a", 0, 0, 0], ["Cr", "1b", 0, 0, 0.5], ["Cr", "1c", 0.5, 0.5, 0], ["Rh", "1d", 0.5, 0.5, 0.5]], "relaxed_in": "r²SCAN", "starting_structure": "a calculated one from the Alexandria database"}, "ground_state": {"method": "r²SCAN", "program": "dft", "energy_above_hull_meV_per_atom": 35, "magnetic_order": "ferrimagnetic"}, "notes_on_the_results": {"notes": ["In the calculated order, spins are opposed in all of the Cr1–V pairs at 2.54 Å and in all of the Cr3–V pairs at 2.54 Å. An element's sites are numbered as they come in the structure. The real crystal's pattern can be another.", "Spin–orbit coupling is added to the collinear state by second variation. In r²SCAN the spin moments within atomic spheres are V −1.08, Cr1 1.62, Cr2 1.82, Cr3 1.56, Rh 0.20 μB. The magnetic atoms are taken to be those of V, Cr1, Cr2 and Cr3.", "The spins lie in the plane at right angles to c. Along c they cost 0.0109 meV per magnetic atom more, so K = −0.119 MJ/m³, to within about 0.013 from the k-points and how they are summed.", "In meV per magnetic atom, the energy along a less that along c is made of −0.0102 from spin–orbit coupling in second variation with smearing, −0.0014 from removing the smearing and +0.0006 from the dipolar fields between the atoms (without a sample's shape). Half the change in each element's spin–orbit energy is V −0.0050, Cr −0.0025, Rh −0.0027. That splits what two elements cause together equally between them, and would add up to the first part if second order were exact.", "Orbital moments are means over a site's atoms, projected on orthogonalised (Löwdin) atomic orbitals, in second variation, and positive where parallel to the atom's spin.", "The anisotropy field 2|K|/M would be 4.4 T, but no field, magnetic hardness or energy product is given as a value where μ₀M is under 0.2 T.", "The dipolar part is summed over the spin density of the run without spin–orbit coupling. It leaves out each atom's field on itself, taking an atom to be all the points that lie nearest to it. With touching spheres as the atoms, it would be +0.0007 meV per magnetic atom, in place of +0.0006.", "In its projected form, r²SCAN sees the spin density only along the direction that is being tested, so a tilt of the spins away from that direction has no exchange field. Symmetry lets the spins cant when they lie along some of these directions. The projected form leaves out the energy of that canting, which can exceed the whole anisotropy, and reverse its sign.", "The finest k-mesh has 4,536 points. The directions' energies are summed on it by tetrahedra, which have no smearing but converge more slowly with the k-mesh. The density, the spin and orbital moments and the elements' shares have a Gaussian smearing of 0.1 eV. The PAW data and the cutoff, of 528 eV, are the defaults of the DFT code."]}, "run_times": {"this_property": ["r²SCAN single point (8 atoms, 567 k-points, spin-polarised): 12 s on 4 vCPUs (Intel Xeon).", "NumPy and SciPy, dipolar sum over the spin density: 2 s on 4 vCPUs (Intel Xeon).", "r²SCAN single point with force-theorem magnetic anisotropy, continued from the converged state (8 atoms, 567 k-points, 4,536-point k-mesh for the non-self-consistent bands, spin-polarised): 2.3 min on 4 vCPUs (Intel Xeon).", "Together these used 10 vCPU-minutes."]}}